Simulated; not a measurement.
{"formula": "Ba3Au4In4", "space_group": "I-43m", "property": "orbital make-up of the electronic states", "method": {"name": "r²SCAN, with Löwdin's projections of the states", "program": "our DFT code", "known_error": "In our tests on 61 crystals, our DFT code and VASP agreed within 0.05 eV on a centre and 1 point on a share nine times in ten, but another choice of orbitals often changes a share by 10 to 60% of itself, and typically moves a centre by 0.1 eV, or by 0.3 for an early metal's d and 0.7 for a metal's p."}, "notes": ["Our DFT code projects the states on free atoms' orbitals, made orthogonal by Löwdin's method, and our own script averages over energy, so counts and shares are approximate.", "A shell's centre is the mean energy of the middle 80% of its filled states, over all its element's atoms, and its marks are the means around their 10% and 90% points. Its count includes its share of the bonds, so a formally empty shell has one too.", "Energies are from the Fermi level, and states are counted down to −12 eV, or −17 for Ba 5p, In 5s and In 5p. A shell may have gaps between its marks, so its centre is a mean and needn't be a level. Weight in a distant band can pull a mark far out, and the centre too.", "Densities of states are of both spins, and are converged to about 5%, except beside narrow peaks and in dips. Those at the Fermi level are averaged over about 0.1 eV, so beside a steep edge they take in its tail.", "The rest of the states lies in shells that aren't named, such as most elements' outer s, or in no orbital, as between the atoms. Most metals' empty p shells aren't projected on, so their neighbours' counts and shares take in part of that weight.", "The empty d shell of Ba is projected on for the shares, and not for the counts.", "The d shell of Ba is wide enough to take in part of the neighbours' states, so its weight at the Fermi level can be too high.", "These states are calculated without spin–orbit coupling, which would split Au 5d, Ba 5p and In 5p."], "values": {"filled_shells": {"Ba 5p": {"electrons_per_atom": 6.0, "centre_eV": -14.2, "lower_mark_eV": -14.4, "upper_mark_eV": -14.1}, "Au 5d": {"electrons_per_atom": 9.7, "centre_eV": -4.67, "lower_mark_eV": -5.4, "upper_mark_eV": -4.1}, "In 5s": {"electrons_per_atom": 1.5, "centre_eV": -5.38, "lower_mark_eV": -8.1, "upper_mark_eV": -1.7}, "In 5p": {"electrons_per_atom": 2.6, "centre_eV": -2.46, "lower_mark_eV": -6.7, "upper_mark_eV": -0.2}}, "states_at_the_fermi_level_per_eV_per_atom": 0.94, "mean_states_per_eV_per_atom_in_ranges_from_the_fermi_level": {"−1.5 to 0 eV": 0.45, "−0.3 to 0 eV": 0.81, "0 to 0.3 eV": 0.63, "0 to 1.5 eV": 0.41}, "shares_at_the_fermi_level_percent": {"In 5p": 43, "Ba 5d": 39, "Au 5d": 4, "In 5s": 3, "the rest": 11}, "states_at_the_fermi_level_per_eV_per_atom_of_its_element": {"Ba 5d": 1.37, "Au 5d": 0.11, "In 5s": 0.068, "In 5p": 1.12}}, "structure": {"cell": {"a": 8.666}, "sites": [["Ba", "6b", 0, 0.5, 0.5], ["Au", "8c", 0.1787, 0.1787, 0.1787], ["In", "8c", 0.3573, 0.3573, 0.3573]], "relaxed_in": "r²SCAN", "starting_structure": "a calculated one from the Alexandria database"}, "ground_state": {"method": "r²SCAN", "program": "our DFT code", "energy_above_hull_meV_per_atom": 82, "magnetic_order": "none"}, "notes_on_the_results": {"notes": ["Within 1.5 eV of the Fermi level the density of states, per eV and atom and averaged over about 0.1 eV, is highest (1.03) at −0.05 eV. It stays above half of that from −0.28 to +0.23 eV. Within 1.5 eV of the Fermi level it is lowest (0.16) at +1.05 eV.", "The remaining notes are on the crystal's structure and ground state.", "Another structure of this formula, one from Alexandria in space group Immm, lies 68 meV per atom below the crystal."]}, "run_times": {"this_property": ["Our DFT code, r²SCAN single point with density of states, 2 runs (11 atoms, 6×6×6 k-mesh, 11×11×11 k-mesh for the density of states): 39 to 94 s each on 16 vCPUs (Intel Xeon).", "Of these, the runs added for the analysis of the shells (methods run: r²SCAN) used 10 vCPU-minutes.", "Of these, the runs added for the analysis of the Fermi level (methods run: r²SCAN) used 25 vCPU-minutes.", "A calculation may also rest on runs that weren't added for it."]}}